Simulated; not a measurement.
{"formula": "La3PuS4", "space_group": "C2/m", "property": "Bader charges", "method": {"name": "r²SCAN, with Bader's analysis of the density", "program": "our DFT code", "known_error": "In our tests on over 100 crystals, our DFT code's and VASP's mean charges of an element differed by 0.01 e in the median, and by about 0.3 e at most, in perchlorates, where our DFT code's match a calculation with all the electrons."}, "notes": ["A Bader charge is not an oxidation state: in a salt it's usually smaller, and in an alloy it also counts how the atoms share the space.", "Our own script averages the atoms' charges, and gives any maximum of the density on a bond between two like atoms of a non-metal or metalloid to those atoms.", "Electrons between the atoms, as in an electride, count as an atom's unless the density has a maximum there.", "The values leave out spin–orbit coupling.", "The remaining notes are on the crystal's structure and ground state.", "A partly filled 5f shell has several states in r²SCAN, and a calculation can end in one that is up to 0.1 eV per atom above the lowest, with another gap and another ranking of the magnetic orders. In our tests, r²SCAN's volumes for metals with moments on plutonium ran from 6% too small to 10% too large.", "The ground state's moments on plutonium are the spins alone, without the orbital moments that spin–orbit coupling brings. The real moments on plutonium, and their order, may be quite different, and in many such metals they vanish.", "DFT can miss strong correlation in the 5f bands of plutonium, so the real states at the Fermi level may be quite different.", "r²SCAN can give a metal moments that are too large, or that the real one lacks, and can choose the wrong order."], "values": {"mean_charges_e": {"La": 1.59, "Pu": 1.46, "S": -1.56}, "mean_basin_volumes_Å3": {"La": 22.5, "Pu": 22.0, "S": 27.3}}, "structure": {"cell": {"a": 13.695, "b": 4.119, "c": 7.154, "beta": 100.06}, "sites": [["La", "2a", 0, 0, 0], ["La", "4i", 0.2517, 0, 0.75], ["Pu", "2d", 0, 0.5, 0.5], ["S", "4i", 0.1204, 0, 0.3807], ["S", "4i", 0.3761, 0, 0.1321]], "relaxed_in": "r²SCAN", "starting_structure": "a guess, made by putting other elements into another crystal's structure, and relaxing or resizing it with learned potentials"}, "ground_state": {"method": "r²SCAN", "program": "our DFT code", "energy_above_hull_meV_per_atom": 6, "magnetic_order": "antiferromagnetic"}, "run_times": {"this_property": ["Our DFT code, r²SCAN single point with Bader charges (16 atoms, 240 k-points, spin-polarised): 35 s on 16 vCPUs (AMD EPYC)."]}}